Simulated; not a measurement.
{"formula": "BiAsO4", "space_group": "Cmcm", "property": "band gap under pressure", "method": {"name": "r²SCAN, from cells of slightly less and more volume with the shape and atoms relaxed, at 0 K", "program": "dft", "known_error": "In our tests of r²SCAN on nine mostly stiff crystals without moments, the gap's dE/d ln V was on average 1.0 eV from the measured one and its dE/dP 7 meV per GPa, though a soft crystal's error per GPa can be many times that."}, "notes": ["The slopes leave out spin–orbit coupling, which can change them.", "The remaining notes are on the crystal's structure and ground state.", "With spin–orbit coupling a gap in r²SCAN is usually too narrow, so it needn't be nearer the real one than the gap without."], "caution": "Some of these results are doubtful; see the notes after them.", "values": {"gap_slope_with_pressure_meV_per_GPa": -14.5, "gap_slope_with_log_volume_eV": 0.78, "least_direct_gap_slope_with_log_volume_eV": -1.45, "hydrostatic_bulk_modulus_GPa": 53.7}, "structure": {"cell": {"a": 7.18, "b": 6.684, "c": 7.36}, "sites": [["Bi", "4c", 0, 0.115, 0.25], ["As", "4c", 0, 0.6516, 0.25], ["O", "8f", 0, 0.1791, 0.5762], ["O", "8g", 0.1874, 0.502, 0.25]], "relaxed_in": "r²SCAN", "starting_structure": "a calculated one from the Alexandria database"}, "ground_state": {"method": "r²SCAN", "program": "dft", "energy_above_hull_meV_per_atom": 12, "band_gap_eV": 4.02, "band_gap_with_spin_orbit_eV": 3.5, "magnetic_order": "none"}, "notes_on_the_results": {"notes": ["With 2% less and more volume (steps of 0.02 in ln V), and the shape and atoms relaxed, the pressure changes by +1.18 and −0.97 GPa, which is a bulk modulus of 53.7 GPa. Each 1% of volume changes a by 0.20%, b by 0.51% and c by 0.30%.", "The r²SCAN gap changes by −16 meV when squeezed and by +15 meV when stretched, so dE/d ln V is 0.78 eV and dE/dP is −14.5 meV per GPa.", "The least direct gap changes by +31 meV when squeezed and by −28 meV when stretched, so its dE/d ln V is −1.45 eV and its dE/dP is 27.1 meV per GPa.", "Its elastic constants didn't settle whether the structure is mechanically stable, and these results are for it with its symmetry kept.", "A slope of under 1 eV in the volume is within the method's error, so even its sign is unsure.", "The remaining notes are on the crystal's structure and ground state.", "The crystal lies 12 meV per atom above another structure of this formula, a measured one (COD 9011234) in space group P2_1/c.", "Without spin–orbit coupling, a wide gap in r²SCAN of an oxide of Bi is typically within about 10% of the measured edge of absorption."]}, "run_times": {"this_property": ["r²SCAN relaxation in a fixed cell, 6 runs (12 atoms, 216 k-points): from 6 s to 24 s (both of those: 5 steps) on 16 vCPUs, summing to 63 s.", "r²SCAN single point with band energies, 3 runs (12 atoms, bands at 45 k-points): from 23 s (72 k-points) to 24 s (75 k-points) on 4 vCPUs (Intel Xeon), summing to 70 s.", "Together these used 21 vCPU-minutes."]}}